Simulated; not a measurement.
{"formula": "Sr2Sn2Bi", "space_group": "Cmmm", "property": "orbital make-up of the electronic states", "method": {"name": "r²SCAN+rVV10, with Löwdin's projections of the states", "program": "our DFT code", "known_error": "In our tests on 61 crystals, our DFT code and VASP agreed within 0.05 eV on a centre and 1 point on a share nine times in ten, but another choice of orbitals often changes a share by 10 to 60% of itself, and typically moves a centre by 0.1 eV, or by 0.3 for an early metal's d and 0.7 for a metal's p."}, "notes": ["Our DFT code projects the states on free atoms' orbitals, made orthogonal by Löwdin's method, and our own script averages over energy, so counts and shares are approximate.", "A shell's centre is the mean energy of the middle 80% of its filled states, over all its element's atoms, and its marks are the means around their 10% and 90% points. Its count includes its share of the bonds, so a formally empty shell has one too.", "Energies are from the Fermi level, and states are counted down to −17 eV. A shell may have gaps between its marks, so its centre is a mean and needn't be a level. Weight in a distant band can pull a mark far out, and the centre too.", "Densities of states are of both spins, and are converged to about 5%, except beside narrow peaks and in dips. Those at the Fermi level are averaged over about 0.1 eV, so beside a steep edge they take in its tail.", "The rest of the states lies in shells that aren't named, such as most elements' outer s, or in no orbital, as between the atoms. Most metals' empty p shells aren't projected on, so their neighbours' counts and shares take in part of that weight.", "The empty d shell of Sr is projected on for the shares, and not for the counts.", "The d shell of Sr is wide enough to take in part of the neighbours' states, so its weight at the Fermi level can be too high.", "These states are calculated without spin–orbit coupling, which would split Bi 6p and Sn 5p."], "values": {"filled_shells": {"Sn 5s": {"electrons_per_atom": 1.5, "centre_eV": -7.47, "lower_mark_eV": -9.7, "upper_mark_eV": -3.5}, "Sn 5p": {"electrons_per_atom": 3.2, "centre_eV": -2.45, "lower_mark_eV": null, "upper_mark_eV": -0.6}, "Bi 6s": {"electrons_per_atom": 1.9, "centre_eV": -10.71, "lower_mark_eV": -11.1, "upper_mark_eV": -6.4}, "Bi 6p": {"electrons_per_atom": 4.1, "centre_eV": -2.04, "lower_mark_eV": -4.2, "upper_mark_eV": -0.6}}, "states_at_the_fermi_level_per_eV_per_atom": 0.29, "mean_states_per_eV_per_atom_in_ranges_from_the_fermi_level": {"−1.5 to 0 eV": 0.51, "−0.3 to 0 eV": 0.32, "0 to 0.3 eV": 0.28, "0 to 1.5 eV": 0.41}, "shares_at_the_fermi_level_percent": {"Sn 5p": 38, "Sr 4d": 33, "Bi 6p": 18, "Sn 5s": 5, "Bi 6s": 2, "the rest": 4}, "states_at_the_fermi_level_per_eV_per_atom_of_its_element": {"Sr 4d": 0.24, "Sn 5s": 0.04, "Sn 5p": 0.28, "Bi 6s": 0.025, "Bi 6p": 0.26}}, "structure": {"cell": {"a": 4.526, "b": 15.905, "c": 4.6}, "sites": [["Sr", "4i", 0, 0.122, 0], ["Sn", "4j", 0, 0.3039, 0.5], ["Bi", "2c", 0.5, 0, 0.5]], "relaxed_in": "r²SCAN+rVV10", "starting_structure": "a calculated one from the Alexandria database"}, "ground_state": {"method": "r²SCAN+rVV10", "program": "our DFT code", "energy_above_hull_meV_per_atom": 63, "magnetic_order": "none"}, "notes_on_the_results": {"notes": ["Part of Sn 5p lies far down, among the s bands, which pull its lower mark down to −6.5 eV, so that isn't given as a value.", "Within 1.5 eV of the Fermi level the density of states, per eV and atom and averaged over about 0.1 eV, is highest (0.69) at −1.35 eV. Within 1.5 eV of the Fermi level it is lowest (0.27) at +0.15 eV.", "The remaining notes are on the crystal's structure and ground state.", "Another structure of this formula, one from Alexandria in space group P4/mbm, lies 5 meV per atom below the crystal."]}, "run_times": {"this_property": ["Our DFT code, r²SCAN+rVV10 single point with density of states, 2 runs (5 atoms, 8×8×8 k-mesh, 3,150-point k-mesh for the density of states): 25 to 32 s each on 16 vCPUs (Intel Xeon).", "Of these, the runs added for the analysis of the shells (methods run: r²SCAN+rVV10) used 6.7 vCPU-minutes.", "Of these, the runs added for the analysis of the Fermi level (methods run: r²SCAN+rVV10) used 8.5 vCPU-minutes.", "A calculation may also rest on runs that weren't added for it."]}}